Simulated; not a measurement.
{"material": "A free film of monoclinic (P2₁/c) HfO2 with (001) faces, 6 layers of cations thick, in a 2×1 cell, at its crystal's own lattice, bare, doped with 1 × (2 Lu for Hf and 1 O vacancy) in the cell", "series": ["A free film of HfO2, 6 layers of cations thick, with 4 in each, at its crystal's own lattice, doped with 1 × (2 Lu for Hf and 1 O vacancy) in the cell. What changes is the phase and its face.", "A free film of monoclinic (P2₁/c) HfO2 with (001) faces, 6 layers of cations thick, in a 2×1 cell, at its crystal's own lattice, bare, doped with 1 × (a dopant's neutral group) in the cell. What changes is the dopant.", "A free film of a compound in the phase monoclinic (P2₁/c) with (001) faces, 6 layers of cations thick, in a 2×1 cell, at its crystal's own lattice, bare, doped with 1 × (2 Lu for the host's cation and 1 O vacancy) in the cell. What changes is the compound."], "method": "Plane-wave PAW DFT in VASP 6.6.1, with static nuclei and a 600 eV cutoff, on a neutral periodic film of Hf22Lu2O47 with 14 Å of vacuum and a dipole correction. It was cut from the crystal's r²SCAN+rVV10 structure (indexed on a cell of 5.087, 5.183 and 5.249 Å at 90.0°, 99.3° and 90.0°), with a face of 10.174 × 5.183 Å at 90.0°. The 4f shell of Lu is held in the core. Energies are on a 1×2 k-mesh that is shifted off Γ. Levels are on a 1×2 one with Γ, which can miss a band's edge, and so are HSE06's energies, as differences from r²SCAN+rVV10's. One-shot HSE06 is HSE06's energy and levels on r²SCAN+rVV10's orbitals, without self-consistency. There is no vibrational energy, substrate or electrode. The cell has 24 cation sites, 4 in each layer, so the dopants aren't dilute. At each depth the learned potential PET-MAD, with an electrostatic term of ours, searched their sites and surroundings, from the undoped film's r²SCAN+rVV10 structure. The dopants stay in the named layers of cations, or for an anion beside them, and anything that only balances their charge may lie about a layer further. The middle is only 2 layers under a face's, so it isn't the bulk. It is both central layers, which dopants may share, so the sign of the vacuum's step there can depend on which the search took. r²SCAN+rVV10 relaxed the lowest few, with every atom free and steps from PET-MAD, and the other functionals' values are single points on the lowest that keeps the phase, or failing that the lowest. For the solution energy the undoped film takes up 2 cations of bixbyite Lu2O3 and gives off 2 cations of monoclinic HfO2. By our own mark, a doped film keeps its phase if the bonds of the half of its cations that lie furthest from the dopants are, as vectors, within 0.16 Å of the undoped film's on average.", "known_errors": ["r²SCAN+rVV10's segregation energies, against 4 estimated from annealed surfaces (Y in ZrO2 and Al2O3, Ca in MgO and Mg in Al2O3): 143% off on average (our mark is 50%), and 3 are too large in size; 4 of 4 have the right sign. This missed our marks. Their trends across dopants, and the solution energies, are unchecked.", "The crystals' ionisation energies in HSE06, one-shot or self-consistent, against 9 from photoemission on oxides and GaN: 7% off on average (our mark is 10%), and 3 are too large in size; the changes between them are 71% off (mark 50%), and 24 of 27 go the right way. This missed our marks.", "A search with twice the effort, from another seed, found a lower form, by over 0.05 eV a cell, in 3 of 35 of the dopants' depths that keep their phase. The largest gain was 1.05 eV a cell, or 70% of their mean solution energy.", "In PBEsol, Quantum ESPRESSO's energies for each area differ from VASP's by 1.1% on average, in 82 of our bare films.", "On average over the 348 of our bare HfO2 films that had both, one-shot HSE06 differs from self-consistent HSE06 by 0.3% in the energy for each area, +0.05 eV (+0.6%) in the ionisation energy and +0.13 eV (+2.5%) in the gap.", "Another code, our DFT code, with its own PAW files, puts the polar, antipolar and tetragonal crystals' r²SCAN+rVV10 energies over the monoclinic's within 2.1 meV per cation of VASP's, and within 3.5%.", "A dopant's own empty level may be further off. One-shot gaps are wider than self-consistent ones by 10% in TiO2, 32% in CeO2, and within 5% of them in our other compounds that had both.", "A doped film often has several nearly tied forms, and which is lowest can change the vacuum's step by 1 eV, or as much as its whole size."], "doubts": ["Some of these results are doubtful; see the notes after them."], "thickness_at_the_crystal's_density_nm": 1.55, "segregation_energy_eV_per_Lu": {"about": "The film's energy with the dopants there, over that with them in its middle.", "in the top layer": {"r²SCAN+rVV10": -0.928, "r²SCAN": -0.82, "PBEsol": -0.847, "LDA": -1.031, "one-shot HSE06": -0.745, "methods_agree_on_the_sign": "yes"}, "in the second layer": {"r²SCAN+rVV10": -0.782, "r²SCAN": -0.774, "PBEsol": -0.773, "LDA": -0.767, "one-shot HSE06": -0.806, "methods_agree_on_the_sign": "yes"}}, "about_the_edges": "Against the vacuum beside each face. The film's own edges are its last filled and first empty levels, wherever in the film they lie.", "the_undoped_film's_own_edges_eV": {"r²SCAN+rVV10": {"top": {"ionisation_energy": 7.4, "electron_affinity": 3.22}, "bottom": {"ionisation_energy": 7.4, "electron_affinity": 3.22}, "gap": 4.18}, "one-shot HSE06": {"top": {"ionisation_energy": 8.17, "electron_affinity": 2.78}, "bottom": {"ionisation_energy": 8.17, "electron_affinity": 2.78}, "gap": 5.39}}, "about_the_sites": "Coordinations are Hoppe's effective ones, with their weighted bond lengths, and charges are Bader's. A vacancy's place is the undoped film's O site that is left over when the others are paired with the doped film's anions. Those often move so that two or more sites share the vacancy, and another of them, a few Å away, could then as well have been given.", "with_the_dopants": {"in the top layer": {"search": "PET-MAD relaxed 806 starts, of which 0 left the phase, and r²SCAN+rVV10 relaxed 3. Of PET-MAD's starts, 10 came from the forms that like dopants or hosts take. The others ended +0.00 and +0.18 eV from this one.", "r²SCAN+rVV10_change_in_the_bonds_far_from_them_A": 0.02, "that_change_in_each_layer_from_the_top_A": [0.67, 0.17, 0.07, 0.04, 0.02, 0.01], "solution_energy_eV_per_Lu": {"r²SCAN+rVV10": -0.104, "r²SCAN": -0.016, "PBEsol": -0.104, "LDA": -0.276, "one-shot HSE06": 0.025, "methods_agree_on_the_sign": "too close to tell"}, "the_film's_own_edges_eV": {"r²SCAN+rVV10": {"top": {"ionisation_energy": 6.87, "electron_affinity": 2.81}, "bottom": {"ionisation_energy": 7.27, "electron_affinity": 3.21}, "gap": 4.06}, "one-shot HSE06": {"top": {"ionisation_energy": 7.63, "electron_affinity": 2.37}, "bottom": {"ionisation_energy": 8.03, "electron_affinity": 2.77}, "gap": 5.26}}, "r²SCAN+rVV10_sites": [{"what": "Lu", "depth_under_the_top_layer_A": 0.03, "coordination": 4.4, "bond_A": 2.123, "bader_charge_e": 2.1}, {"what": "Lu", "depth_under_the_top_layer_A": 0.4, "distances_to_those_before_A": [4.11], "coordination": 4.7, "bond_A": 2.171, "bader_charge_e": 2.08}, {"what": "O vacancy", "depth_under_the_top_layer_A": -1.23, "distances_to_those_before_A": [2.33, 3.1]}]}, "in the second layer": {"search": "PET-MAD relaxed 901 starts, of which 0 left the phase, and r²SCAN+rVV10 relaxed 8. Of PET-MAD's starts, 33 came from the forms that like dopants or hosts take. The others ended +0.05, +0.56, +0.97, +1.14, +1.28, +1.28 and +1.41 eV from this one.", "r²SCAN+rVV10_change_in_the_bonds_far_from_them_A": 0.04, "that_change_in_each_layer_from_the_top_A": [0.92, 0.49, 0.11, 0.05, 0.03, 0.02], "solution_energy_eV_per_Lu": {"r²SCAN+rVV10": 0.041, "r²SCAN": 0.03, "PBEsol": -0.03, "LDA": -0.012, "one-shot HSE06": -0.036, "methods_agree_on_the_sign": "no"}, "change_from_the_undoped_film_in_the_top's_vacuum_over_the_bottom's_eV": {"r²SCAN+rVV10": -0.01, "r²SCAN": -0.01, "PBEsol": -0.01, "LDA": -0.01}, "the_film's_own_edges_eV": {"r²SCAN+rVV10": {"top": {"ionisation_energy": 7.4, "electron_affinity": 3.25}, "bottom": {"ionisation_energy": 7.41, "electron_affinity": 3.26}, "gap": 4.15}, "one-shot HSE06": {"top": {"ionisation_energy": 8.17, "electron_affinity": 2.83}, "bottom": {"ionisation_energy": 8.18, "electron_affinity": 2.84}, "gap": 5.34}}, "r²SCAN+rVV10_sites": [{"what": "Lu", "depth_under_the_top_layer_A": 2.41, "coordination": 5.5, "bond_A": 2.2, "bader_charge_e": 2.1}, {"what": "Lu", "depth_under_the_top_layer_A": 2.23, "distances_to_those_before_A": [4.82], "coordination": 6.1, "bond_A": 2.244, "bader_charge_e": 2.18}, {"what": "O vacancy", "depth_under_the_top_layer_A": -1.02, "distances_to_those_before_A": [3.82, 4.73]}]}, "in the middle": {"search": "PET-MAD relaxed 826 starts, of which 34 left the phase, and r²SCAN+rVV10 relaxed 5. Of PET-MAD's starts, 30 came from the forms that like dopants or hosts take. The others ended +0.01, +0.01, +0.02 and +0.03 eV from this one.", "r²SCAN+rVV10_change_in_the_bonds_far_from_them_A": 0.05, "that_change_in_each_layer_from_the_top_A": [0.05, 0.09, 0.29, 0.22, 0.07, 0.03], "solution_energy_eV_per_Lu": {"r²SCAN+rVV10": 0.823, "r²SCAN": 0.804, "PBEsol": 0.743, "LDA": 0.755, "one-shot HSE06": 0.77, "methods_agree_on_the_sign": "yes"}, "change_from_the_undoped_film_in_the_top's_vacuum_over_the_bottom's_eV": {"PBEsol": -0.17, "LDA": -0.17}, "the_film's_own_edges_eV": {"r²SCAN+rVV10": {"top": {"ionisation_energy": 7.22, "electron_affinity": 3.58}, "bottom": {"ionisation_energy": 7.41, "electron_affinity": 3.77}, "gap": 3.64}, "one-shot HSE06": {"top": {"ionisation_energy": 7.99, "electron_affinity": 3.13}, "bottom": {"ionisation_energy": 8.18, "electron_affinity": 3.31}, "gap": 4.86}}, "r²SCAN+rVV10_sites": [{"what": "Lu", "depth_under_the_top_layer_A": 5.05, "coordination": 5.9, "bond_A": 2.174, "bader_charge_e": 2.1}, {"what": "Lu", "depth_under_the_top_layer_A": 8.03, "distances_to_those_before_A": [4.42], "coordination": 6.7, "bond_A": 2.232, "bader_charge_e": 2.13}, {"what": "O vacancy", "depth_under_the_top_layer_A": 5.82, "distances_to_those_before_A": [2.14, 3.56]}]}}, "r²SCAN+rVV10_structure_with_the_dopants_in_the_top_layer": {"cell_A": [[10.174, 0.0, 0.0], [0.0, 5.183, 0.0], [0.0, 0.0, 29.3]], "fractional_positions": {"O": "0.7021 0.6745 0.7605; 0.9344 0.1793 0.7478; 0.5658 0.1264 0.7389; 0.4134 0.6259 0.7121; 0.9106 0.7113 0.6985; 0.2288 0.2507 0.6835; 0.7368 0.2590 0.6765; 0.1891 0.7635 0.6731; 0.6771 0.7651 0.6694; 0.4919 0.2998 0.6542; 0.9957 0.3161 0.6492; 0.4445 0.8443 0.6239; 0.9558 0.8244 0.6111; 0.2696 0.2535 0.5935; 0.7740 0.2671 0.5887; 0.2262 0.7382 0.5840; 0.7234 0.7531 0.5823; 0.5418 0.1765 0.5622; 0.0473 0.1696 0.5598; 0.4921 0.6741 0.5281; 0.9939 0.6706 0.5244; 0.3144 0.2421 0.5044; 0.8146 0.2443 0.5013; 0.2667 0.7592 0.4947; 0.7663 0.7568 0.4933; 0.5848 0.3290 0.4728; 0.0885 0.3322 0.4714; 0.5360 0.8282 0.4367; 0.0363 0.8310 0.4358; 0.3547 0.2638 0.4154; 0.8550 0.2623 0.4137; 0.3087 0.7493 0.4040; 0.8090 0.7498 0.4032; 0.6252 0.1825 0.3842; 0.1271 0.1792 0.3838; 0.5793 0.6800 0.3453; 0.0789 0.6775 0.3452; 0.3885 0.2351 0.3277; 0.8888 0.2355 0.3268; 0.3523 0.7494 0.3105; 0.8526 0.7497 0.3098; 0.1560 0.3019 0.2963; 0.6557 0.3019 0.2963; 0.1232 0.8077 0.2518; 0.6222 0.8080 0.2517; 0.3969 0.2952 0.2401; 0.8966 0.2953 0.2395", "Hf": "0.7851 0.9689 0.7273; 0.5965 0.4839 0.7164; 0.3257 0.5335 0.6422; 0.8365 0.5533 0.6379; 0.1183 0.0346 0.6271; 0.6256 0.0540 0.6236; 0.3749 0.9615 0.5524; 0.8807 0.9617 0.5489; 0.1602 0.4582 0.5364; 0.6618 0.4621 0.5353; 0.4193 0.5453 0.4623; 0.9212 0.5434 0.4605; 0.2035 0.0452 0.4473; 0.7033 0.0466 0.4467; 0.4638 0.9582 0.3718; 0.9646 0.9594 0.3711; 0.2439 0.4597 0.3584; 0.7441 0.4597 0.3578; 0.5076 0.5370 0.2794; 0.0078 0.5359 0.2791; 0.2767 0.0486 0.2711; 0.7765 0.0491 0.2706", "Lu": "0.0546 0.4406 0.7136; 0.3946 0.0188 0.7007"}}, "notes_on_the_results": {"doubts": ["With the host's own atoms put back, the film with the dopants in the second layer relaxes in PET-MAD to 0.92 eV over the undoped film, so its values probably include a lasting rearrangement of the host.", "With the dopants in the second layer, the O vacancy has ended at or partly at the top face, so the values there include its own segregation."]}, "run_times": ["a crystal's r²SCAN+rVV10 relaxation in VASP, with steps from PET-MAD (12 atoms): 473 s on 16 vCPUs (AMD EPYC).", "a search of the faces with the learned potential PET-MAD, 4 runs (36 to 72 atoms): 132 to 349 s each on 16 vCPUs (AMD EPYC, Intel Xeon).", "a film's r²SCAN+rVV10 relaxation in VASP, with steps from PET-MAD, 26 runs (36 to 72 atoms): 536 to 3,056 s each on 16 vCPUs (AMD EPYC, Intel Xeon).", "a search of the dopants' sites with the learned potential PET-MAD, 12 runs (71 atoms): 221 to 685 s each on 32 vCPUs (AMD EPYC, Intel Xeon).", "a search of the dopants' sites with the learned potential PET-MAD, 14 runs (71 atoms): 21 to 176 s each on 8 vCPUs (AMD EPYC, Intel Xeon).", "a film's single points in VASP, in r²SCAN+rVV10, r²SCAN, PBEsol and the LDA, with Bader's charges by critic2, 4 runs (71 to 72 atoms): 1,111 to 2,011 s each on 16 vCPUs (AMD EPYC, Intel Xeon).", "a film's one-shot HSE06 single point in VASP, after one in r²SCAN+rVV10, 4 runs (71 to 72 atoms): 575 to 1,037 s each on 16 vCPUs (AMD EPYC, Intel Xeon).", "a crystal's single points in VASP, in r²SCAN+rVV10, r²SCAN, PBEsol and the LDA, with Bader's charges by critic2 (24 atoms): 471 s on 8 vCPUs (AMD EPYC).", "a crystal's one-shot HSE06 single point in VASP, after one in r²SCAN+rVV10, 2 runs (24 to 40 atoms): 163 to 975 s each on 16 vCPUs (AMD EPYC).", "a crystal's r²SCAN+rVV10 relaxation in VASP, with steps from PET-MAD (40 atoms): 1,282 s on 32 vCPUs (Intel Xeon).", "a crystal's single points in VASP, in r²SCAN+rVV10, r²SCAN, PBEsol and the LDA, with Bader's charges by critic2 (40 atoms): 1,402 s on 32 vCPUs (Intel Xeon).", "a crystal's single points in VASP, in r²SCAN+rVV10, r²SCAN, PBEsol and the LDA, with Bader's charges by critic2 (12 atoms): 176 s on 16 vCPUs (AMD EPYC).", "a crystal's one-shot HSE06 single point in VASP, after one in r²SCAN+rVV10 (12 atoms): 135 s on 8 vCPUs (AMD EPYC)."]}